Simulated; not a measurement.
{"formula": "BaAg2NpBr8", "space_group": "P-1", "property": "refractive index and optical absorption", "method": {"name": "r²SCAN+rVV10 by independent particles, moved to HSE06's gap, without excitons, local fields, phonons or spin–orbit coupling", "program": "dft", "known_error": "We have no test on magnets, and in our tests on 54 other crystals with direct gaps over 1.2 eV, it missed the refractive index measured below the gap by 3% on average."}, "notes": ["Spin–orbit coupling, which is left out, splits a partly filled f shell, and may change the gap and this spectrum markedly.", "The onsets share the error of HSE06's gap. We have no test on such magnets, and in our tests on four magnetic dioxides of actinides HSE06 missed the measured gap by 0.3 eV on average.", "Coordinates of k are in the reciprocal axes of the conventional cell.", "The remaining notes are on the crystal's structure and ground state.", "A partly filled 5f shell has several states in r²SCAN, and a calculation can end in one that is up to 0.1 eV per atom above the lowest, with another gap and another ranking of the magnetic orders.", "The ground state's moments on neptunium are the spins alone, without the orbital moments that spin–orbit coupling brings. The real moments on neptunium, and their order, may be quite different, or they may vanish.", "r²SCAN puts the filled 5f levels of neptunium too high and the empty ones too low, so the real gap may be much wider than r²SCAN's, as it was by 1.5 to 2 eV in our tests of three dioxides.", "r²SCAN+rVV10 can choose the wrong magnetic order, or give one to a crystal that really has none."], "caution": "Some of these results are doubtful; see the notes after them.", "structure": {"cell": {"a": 6.627, "b": 6.93, "c": 9.303, "alpha": 68.51, "beta": 90.63, "gamma": 79.51}, "sites": [["Ag", "2i", 0.5245, 0.28, 0.1977], ["Ba", "1a", 0, 0, 0], ["Np", "1b", 0, 0, 0.5], ["Br", "2i", 0.0765, 0.2868, 0.2093], ["Br", "2i", 0.1359, 0.2288, 0.6553], ["Br", "2i", 0.3825, 0.7576, 0.5189], ["Br", "2i", 0.4577, 0.729, 0.0793]], "relaxed_in": "r²SCAN+rVV10", "starting_structure": "a calculated one from the Alexandria database"}, "values": {"refractive_index_at_long_wavelengths": 1.98, "electronic_permittivity": 3.93, "refractive_index_at_589_nm": 2.12, "refractive_index_at_589_nm_by_polarisation": {"at 29° from b": 2.01, "at 35° from c": 2.1, "at 40° from a": 2.24}, "birefringence_at_long_wavelengths": 0.096, "birefringence_at_589_nm": 0.236, "abbe_number": null, "onset_of_direct_absorption_at_1_per_μm_eV": 2.0, "onset_above_band_gap_eV": 0.05, "onset_of_direct_absorption_at_10_per_μm_eV": 4.62, "direct_absorption_at_589_nm_per_μm": 2.4, "efficiency_of_an_ideal_solar_cell_0.5_μm_thick_by_direct_absorption_percent": 19.6}, "ground_state": {"method": "r²SCAN+rVV10", "program": "dft", "energy_above_hull_meV_per_atom": 53, "magnetic_order": "ferromagnetic", "kind_of_order_is_decided_in_this_method": false}, "notes_on_the_results": {"notes": ["Every transition is moved up by 1.04 eV, which makes the least direct gap 1.98 eV, as in HSE06. The band gap in HSE06 is 1.95 eV, and without phonons nothing is absorbed between the two.", "The transition across r²SCAN+rVV10's least direct gap, at the zone-boundary point k = (0, 0, 0.5), is weak: its Kane energy 2|p|²/m is 0.04 eV, as a mean over polarisations. No transition at that point up to 3.0 eV higher has a mean Kane energy of 1 eV.", "Some polarisation reaches 1 per μm at 1.98 eV, and at 2.26 eV all of them do, a spread of 0.28 eV. The first polarisation lies at 40° from b and the last at 42° from a, 75° apart.", "Up to 9 eV, the mean ε₂, smoothed by 0.1 eV, has peaks of 0.53 at 2.2 eV and 0.76 at 3.3 eV.", "Light of 589 nm lies above the direct gap, so the index there is the real part of a complex one, which we haven't tested and which can change fast with the wavelength. The mean index doesn't rise from 656 nm to 486, where it is 2.10 and 2.04, so it has no Abbe number.", "Sunlight (AM1.5G) offers 15.8 mA/cm² above the band gap of 1.95 eV, of which a film 500 nm thick on a mirror, with no reflection at its front, absorbs 13.0. With only the radiative loss of a perfect absorber with that gap, a film's efficiency would be 19.6%. That is as uncertain as the absorption near the edge.", "The shift exceeds the gap that it corrects, so the strength of the absorption near the edge is uncertain. Where that absorption is strong, the index is uncertain too, even at long wavelengths. In a magnet one shift for all transitions is crude, and those within an ion's own shell, which colour many such crystals, are missing. With Np, spin–orbit coupling could lower the edge by anything from almost nothing to about 1.2 eV, and no value from this spectrum is corrected for that. If p, d or f levels of Np form a band edge, spin–orbit coupling mixes them, which can brighten a weak or forbidden transition, though not one that parity forbids, and can shrink the spread between polarisations. r²SCAN+rVV10 misplaces the f levels of Np, so the transitions from or to them are unreliable.", "The remaining notes are on the crystal's structure and ground state.", "The magnetic order is undecided, since the lowest states are too close to rank with confidence."]}, "run_times": {"this_property": ["HSE06 single point with band energies, 2 runs (12 atoms, 24 k-points, bands at 7 k-points, spin-polarised): 9.3 to 19 min each on 16 vCPUs (Intel Xeon).", "PBEsol+U single point, 2 runs (12 atoms, 12 k-points, spin-polarised): 23 s to 3.7 min each on 4 vCPUs (Intel Xeon).", "PBEsol+U search for the lowest filling of the orbitals (12 atoms, 12 k-points, spin-polarised, light settings): 4.3 min on 4 vCPUs (Intel Xeon).", "r²SCAN+rVV10 single point with independent-particle optics, 2 runs (12 atoms, 120 k-points, spin-polarised): 2.9 min (1 k-point for the optics, 37 empty bands) and 12 min (85 empty bands, k·p interpolation between the k-points) on 16 vCPUs (Intel Xeon).", "Together these used 12 vCPU-hours."]}}